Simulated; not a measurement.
{"material": "amorphous Si₆₅Sr₃₅ oxynitride with 59% N", "family": "silicate glasses and oxynitrides", "design": {"base": "Si", "second": "Sr", "second_percent": 35, "third": null, "third_percent": 0, "fourth": null, "fourth_percent": 0, "nitrogen": 59}, "nominal_atomic_percent": {"N": 33.06, "O": 22.97, "Si": 28.58, "Sr": 15.39}, "method": "The learned potential PET-MAD-S 1.6 cooled 6 melts of about 101 atoms (starting temperature 3700 to 4400 K) at 81 to 97 K/ps, with its pressure corrected to DFT's, to 45% of their starting temperature, and then to 300 K in a few ps. r²SCAN+rVV10 then relaxed each glass's atoms and volume at 0 K. Springs kept the hot anions from pairing. So fast a quench leaves more disorder than a real glass has, and the composition may really crystallise or unmix. VASP then calculated the cells in r²SCAN+rVV10 at one k-point, without spin. A cell counts as relaxed if no force is over 0.15 eV/Å. A learned potential proposes how the ions follow a strain or a field, and directions in which it slides are pinned. That can leave one cell's modulus a fifth too high. The moduli are Voigt's averages, an upper bound. Neighbours are counted within 1.32 times the cation's usual distance to its three nearest anions, and their means are over the cations. The mean bond length averages each kind of bond's median. The formation energy is from the elements' crystals and molecules, whose runs had their own cutoff and k-meshes, with no correction. The electrons' responses are plain r²SCAN's. The spectrum is of independent electrons on a finer mesh, with the empty bands raised by HSE06's shift. Tauc's line is fitted where α is 30,000 to 200,000 per cm, and no gap is given where it ends well below the cells' lowest transitions. The index is at 633 nm, from ε∞ in a finite field, with that spectrum's dispersion.", "check_against_measurements": {"summary": "Against measurements on dense films and bulk glasses of oxides and oxynitrides, this method's mean error, and its root-mean-square error in a change, were: density 1% low and 5% (45 cases); Young's modulus 18% low and 21% (29 cases); index 1% high and 3% (34 cases); dielectric constant κ 3% low and 37% (76 cases); Tauc gap 13% low and 23% (31 cases, and 1 with no value). Over amorphous materials of all sorts, they were 1% high and 2% for 50 bond lengths, and 1% high and 13% for 53 coordination numbers. No formation energy or thermal conductivity was compared.", "properties": {"density": {"bar": "met", "least_change_taken_as_resolved": "12%"}, "Young's modulus": {"bar": "missed, with an error in a change of 21% (23% among films), against a bar of 11% and 64% for predicting no change", "least_change_taken_as_resolved": "26%"}, "refractive index": {"bar": "missed, with an error in a change of 4.1% among films, against a bar of 3.5% and 19% for predicting no change", "least_change_taken_as_resolved": "7%"}, "dielectric constant κ": {"bar": "missed, with an error in a change of 37% (45% among films), against a bar of 15% and 90% for predicting no change", "least_change_taken_as_resolved": "45%"}, "Tauc gap": {"bar": "missed, with an error in a change of 23%, against a bar of 9% and 39% for predicting no change", "least_change_taken_as_resolved": "26%"}, "mean bond length": {"bar": "missed, with an error in a change of 2.7% among films, against a bar of 2% and 22% for predicting no change", "least_change_taken_as_resolved": "4%"}, "mean coordination number": {"bar": "missed, with an error in a change of 13% (15% among films), against a bar of 10% and 69% for predicting no change", "least_change_taken_as_resolved": "17%"}}}, "density_g_per_cm3": {"mean": 3.565, "standard_error": 0.03, "cells": 6}, "youngs_modulus_gpa": {"mean": 111.401, "standard_error": 5.353, "cells": 6}, "refractive_index": {"mean": 1.872, "standard_error": 0.012, "cells": 4}, "static_dielectric_constant": {"mean": 10.499, "standard_error": 0.302, "cells": 4}, "tauc_gap_ev": {"mean": 4.277, "standard_error": 0.066, "cells": 4}, "mean_coordination": {"mean": 4.917, "standard_error": 0.046, "cells": 6}, "mean_bond_length_angstrom": {"mean": 2.16, "standard_error": 0.012, "cells": 6}, "formation_energy_ev_per_atom": {"mean": -1.992, "standard_error": 0.009, "cells": 6}, "reuss_lower_bound_on_youngs_modulus_gpa": 104.663, "neighbours": {"N": {"Si": {"number": 2.345, "median_distance_angstrom": 1.722}, "Sr": {"number": 1.655, "median_distance_angstrom": 2.731}}, "O": {"Si": {"number": 1.561, "median_distance_angstrom": 1.666}, "Sr": {"number": 2.094, "median_distance_angstrom": 2.584}}, "Si": {"N": {"number": 2.711, "median_distance_angstrom": 1.722}, "O": {"number": 1.254, "median_distance_angstrom": 1.666}}, "Sr": {"N": {"number": 3.559, "median_distance_angstrom": 2.731}, "O": {"number": 3.129, "median_distance_angstrom": 2.584}}}, "spectrum": {"note": "Near and below the gap it includes the defect states that so fast a quench leaves.", "photon_energy_ev": [3.3, 3.8, 4.3, 4.8, 5.3, 5.8, 6.3, 6.8, 7.3], "epsilon_2": [0.0, 0.012, 0.069, 0.209, 0.454, 0.808, 1.296, 1.77, 2.368]}, "notes_on_the_results": {"remarks": ["HSE06's highest filled and lowest empty levels at Γ, which may be a defect's, lie 3.48, 3.55, 3.67, 3.38 eV apart in the cells. It puts the six levels on each side of the gap 0.90 eV further apart, on average, than r²SCAN does.", "Tauc's line is fitted to the cells' mean r²SCAN spectrum of independent electrons, raised by that much, where α is 30,000 to 200,000 cm⁻¹. α first reaches 10,000 cm⁻¹ at 4.45 eV and 100,000 cm⁻¹ at 5.75 eV.", "The cells' own indices are 1.883, 1.874, 1.894, 1.837, and those cells' mean density is 3.567 g/cm³."]}, "run_times": ["melt and quench on the learned potential PET-MAD-S 1.6 (with VASP's single points, to correct its pressure), 6 runs (98 to 103 atoms): 5,401 to 7,709 s each on 4 vCPUs (AMD EPYC).", "r²SCAN+rVV10 relaxation in VASP, 6 runs (98 to 103 atoms): 229 to 1,197 s each on 16 vCPUs (AMD EPYC, Intel Xeon).", "r²SCAN response to a field in VASP, 4 runs (98 to 102 atoms): 790 to 1,811 s each on 16 vCPUs (AMD EPYC, Intel Xeon).", "r²SCAN+rVV10 force constants in VASP, 4 runs (98 to 102 atoms): 509 to 974 s each on 16 vCPUs (AMD EPYC, Intel Xeon).", "r²SCAN+rVV10 elastic constants in VASP, 6 runs (98 to 103 atoms): 538 to 1,644 s each on 16 vCPUs (AMD EPYC, Intel Xeon).", "HSE06 levels in VASP, 4 runs (98 to 102 atoms): 187 to 261 s each on 16 vCPUs (AMD EPYC).", "r²SCAN optical spectrum in VASP, 4 runs (98 to 102 atoms): 465 to 752 s each on 16 vCPUs (AMD EPYC, Intel Xeon)."]}